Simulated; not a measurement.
{"formula": "LaMn2AsN2", "space_group": "P2_1/m", "property": "phonon spectrum", "method": {"name": "harmonic phonons by finite displacements in r²SCAN", "program": "Our DFT code for the forces and phonopy 4.13 for the interpolation, with our own scripts for the force constants and sums", "known_error": "In our tests of r²SCAN, 11 of 136 crystals with a measured structure had an imaginary mode, and in 7 crystals whose lowest mode was at 20i to 73i cm⁻¹, VASP's lay within 9 cm⁻¹ of it."}, "notes": ["The force constants are from frozen waves at 8 distinct wavevectors, on a superlattice that is at least 9 Å across.", "The electrons are smeared by 0.15 eV, which weakens any anomaly that comes from the Fermi surface.", "The zone's boundary is listed only where a wave doubles the cell.", "The k-points can move a metal's low modes far: in our tests a denser mesh raised one by half in one metal, and made a large imaginary one real in another.", "The spectrum is that of this magnetic state, and weak moments that the real metal lacks could hide an instability.", "The dispersion's lines are in the reciprocal axes of the conventional cell, and run from Γ up to the wave that doubles the primitive cell. A point with * is interpolated, which is least sure for the lowest branches, and can make a real mode imaginary. On a superlattice under 10 Å across, a low mode with * can be off by half or more, as one was in our test of HfVGe.", "A negative frequency is an imaginary one.", "Wavevectors q are in the reciprocal axes of the conventional cell.", "The remaining notes are on the crystal's structure and ground state.", "r²SCAN can give a metal moments that are too large, or that the real one lacks, and can choose the wrong order."], "caution": "Some of these results are doubtful; see the notes after them.", "structure": {"cell": {"a": 5.949, "b": 4.765, "c": 7.038, "beta": 109.92}, "sites": [["La", "2e", 0.1881, 0.25, 0.3637], ["Mn", "4f", 0.3761, 0.4999, 0.8184], ["As", "2e", 0.747, 0.25, 0.9343], ["N", "2e", 0.1418, 0.25, 0.6946], ["N", "2e", 0.597, 0.25, 0.3673]], "relaxed_in": "r²SCAN", "starting_structure": "a calculated one from the Alexandria database"}, "values": {"has_imaginary_modes": true, "most_imaginary_frequency_cm-1": -418, "most_imaginary_at": "q = (0, 1/2, 1/2)", "highest_frequency_cm-1": 685, "optical_frequencies_at_gamma_cm-1": [-41, -23, 77, 99, 120, 122, 135, 137, 139, 152, 180, 184, 200, 234, 240, 253, 253, 256, 291, 307, 356, 368, 383, 384, 400, 414, 493, 498, 521, 628, 645, 650, 678], "frequencies_at_zone_boundary_cm-1": {"q = (0, 1/2, 1/2)": [-418, -418, 34, 34, 68, 68, 93, 93, 121, 121, 124, 124, 150, 150, 207, 207, 223, 223, 236, 236, 283, 283, 347, 347, 353, 353, 387, 387, 434, 434, 495, 495, 620, 620, 628, 628], "q = (1/2, 1/2, 0)": [-411, -411, 43, 43, 89, 89, 100, 100, 113, 113, 131, 131, 149, 149, 187, 187, 219, 219, 232, 232, 279, 279, 346, 346, 352, 352, 374, 374, 461, 461, 497, 497, 600, 600, 643, 643], "q = (1/2, 1/2, 1/2)": [-383, -383, 32, 32, 74, 74, 100, 100, 106, 106, 126, 126, 155, 155, 199, 199, 220, 220, 226, 226, 289, 289, 342, 342, 346, 346, 388, 388, 438, 438, 509, 509, 598, 598, 648, 648], "q = (0, 1/2, 0)": [-376, -376, 40, 40, 60, 60, 84, 84, 123, 123, 136, 136, 149, 149, 208, 208, 215, 215, 236, 236, 287, 287, 344, 344, 351, 351, 366, 366, 453, 453, 492, 492, 587, 587, 660, 660], "q = (1/2, 0, 1/2)": [-62, -52, 60, 68, 77, 78, 90, 108, 121, 131, 131, 140, 157, 184, 187, 201, 227, 231, 245, 256, 258, 289, 329, 340, 362, 373, 385, 404, 435, 489, 504, 542, 614, 660, 660, 666], "q = (1/2, 0, 0)": [-59, -45, 53, 58, 76, 88, 95, 98, 105, 132, 134, 142, 155, 175, 186, 219, 236, 237, 243, 256, 256, 282, 311, 362, 367, 378, 390, 410, 412, 492, 500, 536, 635, 647, 660, 674], "q = (0, 0, 1/2)": [-27, -25, 62, 65, 65, 66, 92, 108, 121, 132, 140, 140, 152, 181, 191, 213, 233, 233, 249, 253, 258, 283, 336, 350, 350, 380, 387, 408, 425, 492, 502, 590, 610, 638, 640, 649]}, "dispersion_cm-1": {"(ζ, 0, 0)": {"ζ = 0": [-41, -23, 0, 0, 0, 77, 99, 120, 122, 135, 137, 139, 152, 180, 184, 200, 234, 240, 253, 253, 256, 291, 307, 356, 368, 383, 384, 400, 414, 493, 498, 521, 628, 645, 650, 678], "ζ = 1/4*": [-51, -39, 36, 37, 64, 78, 93, 109, 116, 132, 135, 141, 154, 177, 184, 212, 235, 239, 248, 255, 256, 286, 311, 358, 369, 386, 389, 394, 415, 490, 501, 526, 632, 647, 662, 669], "ζ = 1/2": [-59, -45, 53, 58, 76, 88, 95, 98, 105, 132, 134, 142, 155, 175, 186, 219, 236, 237, 243, 256, 256, 282, 311, 362, 367, 378, 390, 410, 412, 492, 500, 536, 635, 647, 660, 674]}, "(0, ζ, 0)": {"ζ = 0": [-41, -23, 0, 0, 0, 77, 99, 120, 122, 135, 137, 139, 152, 180, 184, 200, 234, 240, 253, 253, 256, 291, 307, 356, 368, 383, 384, 400, 414, 493, 498, 521, 628, 645, 650, 678], "ζ = 1/4*": [-293, -45, -42, -16, 32, 59, 87, 116, 118, 126, 129, 132, 146, 154, 177, 181, 203, 223, 249, 272, 279, 295, 298, 328, 354, 374, 374, 391, 438, 460, 500, 526, 563, 640, 648, 674], "ζ = 11/24*": [-386, -357, 34, 42, 59, 63, 79, 90, 120, 125, 134, 136, 148, 149, 202, 206, 213, 220, 237, 241, 285, 288, 337, 346, 352, 354, 363, 369, 449, 460, 487, 497, 581, 593, 658, 663], "ζ = 1/2": [-376, -376, 40, 40, 60, 60, 84, 84, 123, 123, 136, 136, 149, 149, 208, 208, 215, 215, 236, 236, 287, 287, 344, 344, 351, 351, 366, 366, 453, 453, 492, 492, 587, 587, 660, 660]}, "(0, 0, ζ)": {"ζ = 0": [-41, -23, 0, 0, 0, 77, 99, 120, 122, 135, 137, 139, 152, 180, 184, 200, 234, 240, 253, 253, 256, 291, 307, 356, 368, 383, 384, 400, 414, 493, 498, 521, 628, 645, 650, 678], "ζ = 1/4*": [-33, -25, 36, 39, 57, 72, 91, 114, 126, 131, 140, 140, 152, 180, 186, 208, 233, 238, 250, 253, 257, 287, 323, 354, 355, 384, 390, 407, 413, 492, 500, 541, 631, 643, 650, 658], "ζ = 1/2": [-27, -25, 62, 65, 65, 66, 92, 108, 121, 132, 140, 140, 152, 181, 191, 213, 233, 233, 249, 253, 258, 283, 336, 350, 350, 380, 387, 408, 425, 492, 502, 590, 610, 638, 640, 649]}}, "density_of_states": {"bin_width_cm-1": 40, "percent_of_modes": [3, 6, 10, 13, 6, 7, 7, 5, 6, 8, 4, 3, 4, 1, 2, 4, 6, 0], "percent_imaginary": 6.1}, "mean_frequency_cm-1": null, "zero_point_energy_meV_per_atom": null, "vibrational_entropy_J_per_K_mol_atoms": null, "isochoric_heat_capacity_J_per_K_mol_atoms": null}, "ground_state": {"method": "r²SCAN", "program": "our DFT code", "energy_above_hull_meV_per_atom": 282, "magnetic_order": "antiferromagnetic", "kind_of_order_is_decided_in_this_method": false}, "notes_on_the_results": {"notes": ["The imaginary modes weren't calculated again with more k-points, although too few can make one where the bands are steep.", "There are imaginary modes at 8 of the 8 wavevectors that were calculated. The lowest calculated mode is 418i cm⁻¹ at q = (0, 1/2, 1/2). It has 73% of its kinetic energy on N and 20% on Mn. N moves furthest. So in r²SCAN the crystal would distort at 0 K, but that functional can invent such a mode in a magnetic metal. In our test it gave a stable ferromagnet (hcp Co) a mode of about 250i cm⁻¹ in two codes, where PBEsol has a real one at 266 cm⁻¹.", "The sums over the modes don't count as values, since they need every mode to be real. With every imaginary mode, which is 6.1% of all, taken as a real one of the same size, the sums over the zone give a mean frequency of 282 cm⁻¹, a zero-point energy of 52.5 meV per atom, and at 298 K an entropy of 26.4 and a heat capacity of 20.7 J/(K·mol of atoms).", "It's calculated as a metal, without LO–TO splitting, so if the real crystal has a gap, the top of each band of modes may be too low.", "The forces are those of its calculated antiferromagnetic order at 0 K.", "The remaining notes are on the crystal's structure and ground state.", "The magnetic order is undecided, since the lowest states are too close to rank with confidence.", "Against the structure on which the magnetic orders were first compared, the lowest one's relaxation shifts atoms by up to 0.06 Å.", "The ground state's bands, in r²SCAN, touch or overlap only slightly, and that functional can close a real gap."]}, "run_times": {"this_property": ["Our DFT code, r²SCAN single point, 92 runs (spin-polarised): from 46 s (24 atoms, 192 k-points) to 11 min (48 atoms, 96 k-points) on 16 vCPUs (AMD EPYC), summing to 8.0 h.", "phonopy, phonon spectrum and thermal properties from given force constants (12 atoms): 3 s on 4 vCPUs (AMD EPYC).", "phonopy, phonon density of states from given force constants (12 atoms): 2 s on 4 vCPUs (AMD EPYC).", "phonopy, phonon dispersion from given force constants (12 atoms): 1 s on 4 vCPUs (AMD EPYC).", "Together these used 128 vCPU-hours."]}}